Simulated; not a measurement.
{"formula": "Ca5Rh3", "space_group": "P6_3/mcm", "property": "plasma frequency and Fermi velocity", "method": {"name": "r²SCAN", "program": "The DFT code and BoltzTraP2 26.3.1", "known_error": "In our tests on 28 metals, its plasma frequencies missed the measured ones by 13% in the median and were mostly too high, most of all in the magnets Fe and FeSn, at 1.7 and 2.6 times the measured."}, "notes": ["BoltzTraP2 interpolated the bands from 14784 irreducible k-points. The sums over the Fermi surface are at 300 K, without spin–orbit coupling. The plasma frequency is Drude's, unscreened. All electrons are taken to have one mean free path λ, which isn't calculated. Correlations that make electrons heavier are left out."], "structure": {"cell": {"a": 8.389, "c": 6.277}, "sites": [["Ca", "4d", "1/3", "2/3", 0], ["Ca", "6g", 0.2634, 0, 0.25], ["Rh", "6g", 0.6044, 0, 0.25]], "relaxed_in": "r²SCAN", "starting_structure": "a calculated one from the Open Quantum Materials Database"}, "values": {"plasma_frequency_eV": 2.76, "rms_fermi_velocity_1e5_m_per_s": 3.97, "resistivity_times_mean_free_path_1e-16_ohm_m2": 26.9, "lowest_plasma_frequency_eV": 1.55, "highest_plasma_frequency_eV": 4.25, "resistivity_times_mean_free_path_along_best_axis_1e-16_ohm_m2": 11.8, "resistivity_times_mean_free_path_along_worst_axis_1e-16_ohm_m2": 73.5}, "ground_state": {"method": "r²SCAN", "program": "dft", "energy_above_hull_meV_per_atom": 62, "magnetic_order": "none"}, "notes_on_the_results": {"notes": ["The plasma frequency is 1.55 eV in the ab plane and 4.25 along c, with a root mean square of 2.76. On their own k-mesh, these sums have 0.44 states per eV and atom at the Fermi level.", "The resistivity times λ is 73.5 × 10⁻¹⁶ Ω m² in the ab plane and 11.8 along c, with a harmonic mean of 26.9."]}, "run_times": {"this_property": ["r²SCAN single point with band energies, 35 runs (16 atoms, 175 k-points): from 13 s (bands at 60 k-points) to 3.1 min (bands at 986 k-points) on 16 vCPUs, summing to 35 min.", "BoltzTraP2, band interpolation and Boltzmann transport, 6 runs (16 atoms, 6 bands): from 2 s (60 irreducible k-points) to 32 s (2,016 irreducible k-points) on 4 vCPUs (AMD EPYC), summing to 48 s.", "BoltzTraP2, band interpolation and Boltzmann transport, 2 runs (16 atoms, 6 bands): 3.2 min (5,520 irreducible k-points) and 28 min (14,784 irreducible k-points) on 32 vCPUs (Intel Xeon).", "Together these used 26 vCPU-hours."]}}